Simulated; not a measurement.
{"series": "Ions by the loss of hmds from Si(hmds)X3, in the gas", "what_changes": "the ligand X", "about": "These values are gathered from the members' own records, and the series may have further members that aren't given here. A pair of members is compared in the methods that have both. The methods disagree on it if two put it in opposite orders, each by more than any stated margin, and it's otherwise too close to tell if one is within that margin. Signs are counted likewise. A percentage is null where the mean size is within the margin. Agreement between methods doesn't show that they're right.", "quantities": [{"quantity": "the threshold at 0 K of dissociative attachment, with the electron on what is lost, in eV", "methods_and_checks": ["A threshold is the least energy that an electron has to bring for the parts at rest, with no barrier or resonance calculated, and a negative one means that the step gives out energy. Single points in PySCF, in a triple-zeta basis with diffuse functions (quadruple zeta for CCSD(T)), on ωB97X-D3(BJ) structures, with a shared spin–orbit shift and, unless the value is vertical, zero-point energy. A member may never have been made. Each ion has the lowest form that any start reached. Other isomers weren't searched for, and may lie lower. Thresholds of attachment aren't checked against measurements."], "members": [{"member": "e⁻ + SiH3(hmds) → SiH3 + hmds⁻ (X = H)", "ωB97M-V": 2.02, "PBE0-D3(BJ)": 1.95, "r²SCAN-D4": 1.76, "B2GP-PLYP-D3(BJ)": 2.01}, {"member": "e⁻ + SiF3(hmds) → SiF3 + hmds⁻ (X = F)", "ωB97M-V": 2.85, "PBE0-D3(BJ)": 2.73, "r²SCAN-D4": 2.58, "B2GP-PLYP-D3(BJ)": 2.78}, {"member": "e⁻ + SiCl3(hmds) → SiCl3 + hmds⁻ (X = Cl)", "ωB97M-V": 2.31, "PBE0-D3(BJ)": 2.2, "r²SCAN-D4": 1.97, "B2GP-PLYP-D3(BJ)": 2.29}], "agreement": {"margin": 0.05, "all methods": {"on_each_member's_sign": {"agree": 3, "disagree": 0}, "on_each_pair's_order": {"agree": 3, "disagree": 0}}, "PBE0-D3(BJ) against ωB97M-V": {"on_each_member's_sign": {"agree": 3, "disagree": 0}, "on_each_pair's_order": {"agree": 3, "disagree": 0}, "mean_difference": -0.1, "mean_absolute_difference_as_percent_of_the_mean_size": 4.2, "mean_absolute_difference_in_changes_between_members_as_percent_of_their_mean_size": 6.0}, "r²SCAN-D4 against ωB97M-V": {"on_each_member's_sign": {"agree": 3, "disagree": 0}, "on_each_pair's_order": {"agree": 3, "disagree": 0}, "mean_difference": -0.29, "mean_absolute_difference_as_percent_of_the_mean_size": 12.1, "mean_absolute_difference_in_changes_between_members_as_percent_of_their_mean_size": 9.6}, "B2GP-PLYP-D3(BJ) against ωB97M-V": {"on_each_member's_sign": {"agree": 3, "disagree": 0}, "on_each_pair's_order": {"agree": 3, "disagree": 0}, "mean_difference": -0.0333, "mean_absolute_difference_as_percent_of_the_mean_size": 1.4, "mean_absolute_difference_in_changes_between_members_as_percent_of_their_mean_size": 7.2}}}, {"quantity": "the threshold at 0 K of dissociative ionisation, in eV", "methods_and_checks": ["A threshold is the least energy that an electron has to bring for the parts at rest, with no barrier or resonance calculated, and a negative one means that the step gives out energy. Single points in PySCF, in a triple-zeta basis with diffuse functions (quadruple zeta for CCSD(T)), on ωB97X-D3(BJ) structures, with a shared spin–orbit shift and, unless the value is vertical, zero-point energy. A member may never have been made. Each ion has the lowest form that any start reached. Other isomers weren't searched for, and may lie lower. The check that follows covers only the members that are marked as within it. On 16 measured thresholds of dissociative ionisation (of halomethanes, three hydrides and three carbonyls), ωB97M-V is off by a mean of 0.25 eV (2.1%), which passes the limit of 3% that was set beforehand, as do its trends."], "members": [{"member": "e⁻ + SiH3(hmds) → SiH3⁺ + hmds + 2 e⁻ (X = H)", "ωB97M-V": 12.6, "PBE0-D3(BJ)": 12.61, "r²SCAN-D4": 12.55, "B2GP-PLYP-D3(BJ)": 12.65}, {"member": "e⁻ + SiF3(hmds) → SiF3⁺ + hmds + 2 e⁻ (X = F)", "ωB97M-V": 14.45, "PBE0-D3(BJ)": 14.41, "r²SCAN-D4": 14.27, "B2GP-PLYP-D3(BJ)": 14.51}, {"member": "e⁻ + SiCl3(hmds) → SiCl3⁺ + hmds + 2 e⁻ (X = Cl)", "ωB97M-V": 12.67, "PBE0-D3(BJ)": 12.59, "r²SCAN-D4": 12.39, "B2GP-PLYP-D3(BJ)": 12.75}], "agreement": {"margin": 0.05, "all methods": {"on_each_member's_sign": {"agree": 3, "disagree": 0}, "on_each_pair's_order": {"agree": 2, "disagree": 1}}, "PBE0-D3(BJ) against ωB97M-V": {"on_each_member's_sign": {"agree": 3, "disagree": 0}, "on_each_pair's_order": {"agree": 2, "disagree": 0, "too_close_to_tell": 1}, "mean_difference": -0.0367, "mean_absolute_difference_as_percent_of_the_mean_size": 0.3, "mean_absolute_difference_in_changes_between_members_as_percent_of_their_mean_size": 4.9}, "r²SCAN-D4 against ωB97M-V": {"on_each_member's_sign": {"agree": 3, "disagree": 0}, "on_each_pair's_order": {"agree": 2, "disagree": 1}, "mean_difference": -0.17, "mean_absolute_difference_as_percent_of_the_mean_size": 1.3, "mean_absolute_difference_in_changes_between_members_as_percent_of_their_mean_size": 12.4}, "B2GP-PLYP-D3(BJ) against ωB97M-V": {"on_each_member's_sign": {"agree": 3, "disagree": 0}, "on_each_pair's_order": {"agree": 3, "disagree": 0}, "mean_difference": 0.0633, "mean_absolute_difference_as_percent_of_the_mean_size": 0.5, "mean_absolute_difference_in_changes_between_members_as_percent_of_their_mean_size": 1.6}}}, {"quantity": "the threshold at 0 K of dissociative attachment, with the electron on what remains, in eV", "methods_and_checks": ["A threshold is the least energy that an electron has to bring for the parts at rest, with no barrier or resonance calculated, and a negative one means that the step gives out energy. Single points in PySCF, in a triple-zeta basis with diffuse functions (quadruple zeta for CCSD(T)), on ωB97X-D3(BJ) structures, with a shared spin–orbit shift and, unless the value is vertical, zero-point energy. A member may never have been made. Each ion has the lowest form that any start reached. Other isomers weren't searched for, and may lie lower. Thresholds of attachment aren't checked against measurements."], "members": [{"member": "e⁻ + SiH3(hmds) → SiH3⁻ + hmds (X = H)", "ωB97M-V": 3.18, "PBE0-D3(BJ)": 3.08, "r²SCAN-D4": 2.94, "B2GP-PLYP-D3(BJ)": 3.39}, {"member": "e⁻ + SiF3(hmds) → SiF3⁻ + hmds (X = F)", "ωB97M-V": 2.91, "PBE0-D3(BJ)": 2.88, "r²SCAN-D4": 2.87, "B2GP-PLYP-D3(BJ)": 3.1}, {"member": "e⁻ + SiCl3(hmds) → SiCl3⁻ + hmds (X = Cl)", "ωB97M-V": 1.89, "PBE0-D3(BJ)": 1.85, "r²SCAN-D4": 1.72, "B2GP-PLYP-D3(BJ)": 2.07}], "agreement": {"margin": 0.05, "all methods": {"on_each_member's_sign": {"agree": 3, "disagree": 0}, "on_each_pair's_order": {"agree": 3, "disagree": 0}}, "PBE0-D3(BJ) against ωB97M-V": {"on_each_member's_sign": {"agree": 3, "disagree": 0}, "on_each_pair's_order": {"agree": 3, "disagree": 0}, "mean_difference": -0.0567, "mean_absolute_difference_as_percent_of_the_mean_size": 2.1, "mean_absolute_difference_in_changes_between_members_as_percent_of_their_mean_size": 5.4}, "r²SCAN-D4 against ωB97M-V": {"on_each_member's_sign": {"agree": 3, "disagree": 0}, "on_each_pair's_order": {"agree": 3, "disagree": 0}, "mean_difference": -0.15, "mean_absolute_difference_as_percent_of_the_mean_size": 5.6, "mean_absolute_difference_in_changes_between_members_as_percent_of_their_mean_size": 15.5}, "B2GP-PLYP-D3(BJ) against ωB97M-V": {"on_each_member's_sign": {"agree": 3, "disagree": 0}, "on_each_pair's_order": {"agree": 3, "disagree": 0}, "mean_difference": 0.193, "mean_absolute_difference_as_percent_of_the_mean_size": 7.3, "mean_absolute_difference_in_changes_between_members_as_percent_of_their_mean_size": 2.3}}}]}